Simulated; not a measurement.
{"formula": "TiCrMn2", "space_group": "Fm-3m", "property": "magnetic ground state among collinear orders", "method": {"name": "r²SCAN", "program": "dft", "known_error": "On metals of V to Ni other than oxides and halides in our tests, it told rightly whether a magnet has a net moment or is an antiferromagnet in 82 of 96, made strong magnets' net moments 14% too large on average, and gave moments to 13 of 22 that have no magnetic order. Its competing phases and elements may have used any of our builds. Put on one zero, their energies agreed within 0.13 meV per atom in nine of ten, but about one magnetic run in fifty ended in another state."}, "notes": ["The moments are spins alone, and a site's is that within a sphere whose radius is about 0.4 of its atom's shortest bond.", "Moments that are too large can reverse the polarisation's sign, as they do in iron.", "r²SCAN puts the magnetic metals Cr, Fe and Co too low in energy beside many of their compounds, so one that has been made can seem unstable, most of all where that element is among its competing phases.", "In our tests r²SCAN made most magnetic metals' net moments too large, a few by over half. A weak moment can be several times too large, and even a large one may not be real."], "caution": "Some of these results are doubtful; see the notes after them.", "structure": {"cell": {"a": 6.065}, "sites": [["Ti", "4a", 0, 0, 0], ["Cr", "4b", 0.5, 0.5, 0.5], ["Mn", "8c", 0.25, 0.25, 0.25]], "relaxed_in": "r²SCAN", "starting_structure": "a calculated one from the Alexandria database"}, "values": {"magnetic_order": "ferrimagnetic", "kind_of_order_is_decided_in_this_method": true, "net_moment_μB_per_formula_unit": 0.98, "magnetisation_T": 0.2, "site_moments_μB": {"Ti": -1.13, "Cr": -3.04, "Mn": 2.94}, "spin_polarisation_at_fermi_level_percent": -29, "list_of_orders": [{"order": "the ground state's order (spins opposed in all of the Mn–Ti pairs at 2.62 Å, all of the Cr–Mn pairs at 2.62 Å and none of the Cr–Ti pairs at 3.03 Å)", "energy_meV_per_magnetic_atom": 0}, {"order": "spins opposed in half of the Mn–Ti pairs at 2.62 Å, half of the Cr–Mn pairs at 2.62 Å and 2/3 of the Cr–Ti pairs at 3.03 Å (0.6 μB on Ti)", "energy_meV_per_magnetic_atom": 289}, {"order": "spins opposed in half of the Cr–Mn pairs at 2.62 Å (no moment on Ti)", "energy_meV_per_magnetic_atom": 348}, {"order": "Cr and Mn opposed to Ti (spins opposed in all of the Mn–Ti pairs at 2.62 Å, none of the Cr–Mn pairs at 2.62 Å and all of the Cr–Ti pairs at 3.03 Å)", "energy_meV_per_magnetic_atom": 527}]}, "ground_state": {"method": "r²SCAN", "program": "dft", "energy_above_hull_meV_per_atom": 42}, "notes_on_the_results": {"notes": ["By their coarse meshes of k-points, the list's energies can be several meV off.", "The polarisation is averaged over about 0.1 eV, and is negative since it favours the minority spin.", "Spins are opposed in all of the Cr–Mn pairs at 2.63 Å and in none of the Mn–Mn pairs at 3.03 Å.", "This is the lowest state found from ten collinear starts. The list's distances and energies, per Cr or Mn atom, are from rougher runs with fewer k-points, on the structure relaxed from parallel spins. Some spins of a parallel start turned over by themselves, so there is no relaxed parallel state to compare with. The list leaves out further states, from +376 up."]}}